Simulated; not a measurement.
{"formula": "Na5NpO6", "space_group": "C2/m", "property": "band gap", "method": {"name": "HSE06, without phonons or spin–orbit coupling, but for the values that name the coupling", "program": "dft", "known_error": "In our three tests on gaps that end in an empty f level, HSE06 without spin–orbit coupling lay 0 to 1.1 eV above the measured optical gap."}, "notes": ["HSE06's band edges were sought on its k-mesh, at points where the ground state's bands lie at or near their edges, and where its own levels pointed to a narrower gap. So a place that symmetry doesn't fix is usually taken from those bands, and is only rough.", "The change that spin–orbit coupling makes to the gap is from HSE06 made self-consistent with it.", "Coordinates of k are in the reciprocal axes of the conventional cell."], "values": {"band_gap_eV": 3.25, "gap_type": "indirect, but nearly direct", "valence_top_at": "near k = (0.36, 0.01, −0.46)", "conduction_bottom_at": "zone-boundary point k = (0, 1, 0.5)", "least_direct_gap_eV": 3.26, "least_direct_gap_at": "near k = (0.38, 0.02, −0.46)", "band_gap_with_spin_orbit_eV": 2.95, "gap_type_with_spin_orbit": "direct, or nearly so", "least_direct_gap_with_spin_orbit_eV": 2.95}, "structure": {"cell": {"a": 5.783, "b": 9.939, "c": 5.712, "beta": 110.32}, "sites": [["Na", "2a", 0, 0, 0], ["Na", "4g", 0, 0.3238, 0], ["Na", "4h", 0, 0.1667, 0.5], ["Np", "2d", 0, 0.5, 0.5], ["O", "4i", 0.2887, 0, 0.712], ["O", "8j", 0.2187, 0.3552, 0.7238]], "relaxed_in": "r²SCAN", "starting_structure": "a measured one from the Crystallography Open Database"}, "ground_state": {"method": "r²SCAN", "program": "dft", "energy_above_hull_meV_per_atom": 0, "band_gap_eV": 1.47, "band_gap_with_spin_orbit_eV": 1.22, "magnetic_order": "none"}, "run_times": {"this_property": ["HSE06 single point with band energies, 2 runs (12 atoms): 31 s (3×3×3 k-mesh, bands at 5 k-points) and 2.7 min (5×5×5 k-mesh, bands at 10 k-points) on 16 vCPUs (AMD EPYC).", "HSE06+SOC single point with band energies (12 atoms, 3×3×3 k-mesh, bands at 5 k-points): 2.5 min on 16 vCPUs (AMD EPYC).", "Together these used 91 vCPU-minutes."]}}